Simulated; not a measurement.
{"formula": "LiZnNbO4", "space_group": "P4_322", "property": "elastic stiffness", "method": {"name": "r²SCAN, from the stresses under strains of about 1% with the atoms relaxed, at 0 K", "program": "dft", "known_error": "In our tests of r²SCAN on semiconductors and insulators without moments, the bulk modulus was typically 6% from the measured one (167 crystals), and the shear modulus 4%, mostly too high (57)."}, "notes": ["The constants are the independent ones, in Voigt's notation, with x along a and y in the plane of a and b.", "The first three moduli are a polycrystal's, as Hill's means of Reuss's and Voigt's bounds, and they give the sound speeds and the Debye temperature. The hydrostatic bulk modulus is a single crystal's, in the limit of zero pressure. The minimum conductivity is Cahill's estimate of what vibrations alone would carry in the same solid fully disordered, at high temperature, and isn't the crystal's.", "An elastically stable crystal can still have unstable vibrations.", "The remaining notes are on the crystal's structure and ground state.", "In a wide-gap oxide of Ti, V, Nb, Ta, Mo or W, the gap in r²SCAN is typically 0 to 15% below the measured edge of absorption, by our tests."], "structure": {"cell": {"a": 6.075, "c": 8.356}, "sites": [["Li", "4a", 0, 0.2153, 0], ["Zn", "4c", 0.2589, 0.2589, 0.625], ["Nb", "4b", 0.5, 0.2128, 0], ["O", "8d", 0.0163, 0.2631, 0.2529], ["O", "8d", 0.2657, 0.4816, 0.0159]], "relaxed_in": "r²SCAN", "starting_structure": "a measured one from the Crystallography Open Database"}, "values": {"bulk_modulus_GPa": 125, "shear_modulus_GPa": 52.5, "young_modulus_GPa": 138, "poisson_ratio": 0.32, "elastically_stable": true, "elastic_constants_GPa": {"C11": 213, "C12": 66.0, "C13": 101, "C33": 164, "C44": 73.9, "C66": 29.7}, "density_g_per_cm3": 4.94, "hydrostatic_bulk_modulus_GPa": 125, "bulk_modulus_bounds_GPa": [125, 125], "shear_modulus_bounds_GPa": [48.0, 56.9], "universal_anisotropy_index": 0.92, "bulk_over_shear_modulus": 2.38, "young_moduli_along_x_y_z_GPa": [150, 150, 90.9], "linear_compressibilities_along_x_y_z_per_TPa": [2.5, 2.5, 3.01], "longitudinal_sound_speed_km_per_s": 6.28, "transverse_sound_speed_km_per_s": 3.26, "mean_sound_speed_km_per_s": 3.65, "debye_temperature_K": 488, "minimum_lattice_thermal_conductivity_W_per_m_K": 1.4}, "ground_state": {"method": "r²SCAN", "program": "dft", "energy_above_hull_meV_per_atom": 0, "magnetic_order": "none"}, "run_times": {"this_property": ["r²SCAN relaxation in a fixed cell for the elastic constants, 3 runs (28 atoms, 64 k-points): from 9 s (1 step) to 46 s (6 steps) on 16 vCPUs (AMD EPYC), summing to 1.7 min.", "r²SCAN relaxation in a fixed cell for the elastic constants, 2 runs (28 atoms, 64 k-points, 6 steps): 56 s to 3.4 min each on 4 vCPUs (Intel Xeon).", "Together these used 44 vCPU-minutes."]}}